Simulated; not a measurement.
{"formula": "WS2", "space_group": "P6_3/mmc", "property": "infrared spectrum", "method": {"name": "r²SCAN+rVV10, from the harmonic vibrations at Γ and the Born charges, with the response to a field in r²SCAN", "program": "dft", "known_error": "In our tests of r²SCAN on 200 measured infrared and Raman lines of 41 crystals, half of the frequencies were within 1.6% and nine in ten within 7%, soft ones worst, but no intensity was compared with a measurement."}, "notes": ["The lines are at their harmonic, transverse frequencies. Stability away from Γ wasn't calculated. Intensities are areas, averaged over directions and for a mole of the formula as it's written. A relative one has the largest as 100, and is null where symmetry forbids the line. Brackets give the direction of the field that is absorbed. Only the main shares of the kinetic energy are given. A line with no motion named may still stretch bonds.", "The values leave out spin–orbit coupling.", "The remaining notes are on the crystal's structure and ground state.", "A crystal with this formula and space group has been made, but this one began from another, predicted structure, and needn't have the same arrangement of atoms.", "The gap in r²SCAN+rVV10 is typically 20 to 30% too narrow, by our tests."], "caution": "Some of these results are doubtful; see the notes after them.", "structure": {"cell": {"a": 3.173, "c": 12.623}, "sites": [["W", "2b", 0, 0, 0.25], ["S", "4f", "1/3", "2/3", 0.1263]], "relaxed_in": "r²SCAN+rVV10", "starting_structure": "a calculated one from the Open Quantum Materials Database"}, "values": {"infrared_active_lines": 2, "strongest_line_cm-1": 355, "its_intensity_km_per_mol": 6.12, "total_intensity_km_per_mol": 7.27, "highest_polar_longitudinal_frequency_cm-1": 439, "lines": [{"frequency_cm-1": 18, "symmetry": "E2g", "relative_intensity": null, "raman_active": true, "kinetic_energy": "W 75%, S 25%"}, {"frequency_cm-1": 39, "symmetry": "B1g", "relative_intensity": null, "raman_active": false, "kinetic_energy": "W 75%, S 25%"}, {"frequency_cm-1": 296, "symmetry": "E2u", "relative_intensity": null, "raman_active": false, "kinetic_energy": "S 100%"}, {"frequency_cm-1": 297, "symmetry": "E1g", "relative_intensity": null, "raman_active": true, "kinetic_energy": "S 100%"}, {"frequency_cm-1": 355, "symmetry": "E1u (⊥ c)", "relative_intensity": 100, "raman_active": false, "kinetic_energy": "S 74%, W 26%", "motion": "stretches W–S"}, {"frequency_cm-1": 357, "symmetry": "E2g", "relative_intensity": null, "raman_active": true, "kinetic_energy": "S 75%, W 25%", "motion": "stretches W–S"}, {"frequency_cm-1": 421, "symmetry": "B2u", "relative_intensity": null, "raman_active": false, "kinetic_energy": "S 100%", "motion": "stretches W–S"}, {"frequency_cm-1": 427, "symmetry": "A1g", "relative_intensity": null, "raman_active": true, "kinetic_energy": "S 100%", "motion": "stretches W–S"}, {"frequency_cm-1": 438, "symmetry": "A2u (∥ c)", "relative_intensity": 19, "raman_active": false, "kinetic_energy": "S 74%, W 26%", "motion": "stretches W–S"}, {"frequency_cm-1": 444, "symmetry": "B1g", "relative_intensity": null, "raman_active": false, "kinetic_energy": "S 75%, W 25%", "motion": "stretches W–S"}]}, "ground_state": {"method": "r²SCAN+rVV10", "program": "dft", "energy_above_hull_meV_per_atom": 6, "magnetic_order": "none"}, "notes_on_the_results": {"notes": ["By symmetry, the optical modes are A1g + E1g + 2E2g, seen in Raman spectra alone; A2u + E1u, seen in infrared spectra alone; and 2B1g + B2u + E2u, seen in neither.", "The Born charges, as means over directions and each element's atoms, are −0.34 for W and 0.17 for S.", "The lowest vibration at Γ, at 18 cm⁻¹, is too near zero to tell whether the crystal would distort.", "The remaining notes are on the crystal's structure and ground state.", "The crystal lies 6 meV per atom above another structure of this formula, a measured one (COD 9012191) in space group P6_3/mmc too but with its atoms arranged differently."]}, "run_times": {"this_property": ["r²SCAN+rVV10 finite-difference Γ-point phonons with their ground state (6 atoms, 243 k-points): 11 s on 16 vCPUs (AMD EPYC).", "r²SCAN DFPT permittivity and Born charges with their ground state (6 atoms, 243 k-points, 243-point k-mesh for the density and further k-points of its own for the field's response): 26 s on 4 vCPUs (AMD EPYC).", "Together these used 4.7 vCPU-minutes."]}}